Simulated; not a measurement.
{"material": "amorphous La₀.₆Hf₀.₄O₁.₄₆N₀.₁₆ on 4H-SiC", "family": "amorphous insulators on GaN and silicon carbide", "design": {"channel": "4H-SiC", "host": "La", "guest": "Hf", "share": 0.4, "nitrogen": 0.1}, "what": "one cell of amorphous La₀.₆Hf₀.₄O₁.₄₆N₀.₁₆", "formula": "Hf15La22N6O54", "method": "Quenched from the melt with the learned potential PET-MAD, which also gave the vibrations, and relaxed with its cell in r²SCAN (our DFT code). The gap with vibrations is from one snapshot, so its difference from the gap at rest is noisy. A gap is at Γ. It passes over one filled level for every 20 anions, and up to as many empty ones that are spread over fewer than ten atoms. The optical permittivity is from r²SCAN in VASP.", "check_against_measurements": {"summary": "Barriers for holes were compared with 18 photoemission values from three groups, mostly of simple oxides on GaN. A change of insulator within one group's values was 0.63 eV off, against 1.03 eV for predicting no change, but among the metal oxides alone it was hardly better than predicting no change. Barriers for electrons failed the same check (1.6 eV off, no better than no change), and oxynitrides, the interface's own dipole and the other properties are unchecked.", "properties": {"barrier for holes": {"bar": "missed, with an error in a change of 0.63 eV, where 0.5 was allowed and predicting no change gives 1.03", "least_change_taken_as_resolved": "0.65 eV"}}, "failed": {"barrier for electrons": "an error in a change of 1.63 eV, against a bar of 0.50 and 1.60 for predicting no change"}}, "known_limit": "Against 12 measured cases on GaN and SiC, ten of this method's conduction edges were within about 0.8 eV, as often high as low. MgO's was about 3 eV too low, and that of an oxide of Al and Ti 1.5 eV too high. So a change in the barrier for electrons between insulators was no better than predicting none.", "caveats": ["By our own rule, a cell is partly crystallised if its cations' strongest Bragg peak is over half a perfect crystal's. Glassy ones have 0.15 to 0.4 of it, and some lie between.", "The hybrid's gaps of these glasses can miss those of real films by about 2 eV either way. Silica's is 9.9 eV against a measured 8.9 (Afanas'ev and Stesmans, 2000), and MgO's barriers on GaN are 2.3 eV for holes and 0.1 for electrons, against a measured 1.2 and 2.8 (Supardan and colleagues, 2019)."], "quench_ps": 14.1, "partly_crystallised": false, "density_g_cm3": 7.366, "optical_permittivity_zz": 4.451, "gap_ev": {"r2scan": 3.502, "hse06": 4.322, "dielectric_dependent_pbe0": 4.861, "dielectric_dependent_pbe0_with_vibrations": 4.732}, "cations": {"Hf": {"anions_around": 5.867, "median_bond_angstrom": 2.089}, "La": {"anions_around": 6.773, "median_bond_angstrom": 2.482}}, "largest_force_left_ev_angstrom": 0.02, "structure_from_learned_potential": {"lattice_angstrom": [[11.421, 0.0, 0.0], [0.0, 11.421, 0.0], [0.0, 0.0, 11.421]], "sites_fractional": [["Hf", 0.2761, 0.2816, 0.9349], ["O", 0.9253, 0.8549, 0.2786], ["N", 0.1164, 0.072, 0.3141], ["La", 0.5329, 0.0846, 0.3057], ["Hf", 0.1093, 0.284, 0.676], ["La", 0.3988, 0.3627, 0.2187], ["La", 0.7415, 0.3126, 0.1043], ["La", 0.8686, 0.6211, 0.1028], ["O", 0.1559, 0.7808, 0.256], ["O", 0.593, 0.4928, 0.3391], ["O", 0.8793, 0.6995, 0.482], ["La", 0.5388, 0.1156, 0.8991], ["O", 0.7047, 0.0995, 0.0262], ["O", 0.5379, 0.0134, 0.7181], ["O", 0.5757, 0.7187, 0.3862], ["La", 0.9044, 0.065, 0.3097], ["La", 0.6822, 0.5894, 0.5276], ["O", 0.4165, 0.6068, 0.8551], ["Hf", 0.9566, 0.5724, 0.602], ["La", 0.8127, 0.7703, 0.7827], ["O", 0.6193, 0.404, 0.6057], ["O", 0.2567, 0.5809, 0.6514], ["O", 0.2192, 0.4362, 0.0309], ["O", 0.3916, 0.7083, 0.2516], ["La", 0.9787, 0.411, 0.3316], ["Hf", 0.7137, 0.0758, 0.6397], ["O", 0.638, 0.7247, 0.8688], ["O", 0.4336, 0.2944, 0.8632], ["La", 0.9058, 0.1007, 0.9131], ["Hf", 0.16, 0.137, 0.145], ["Hf", 0.03, 0.3925, 0.981], ["O", 0.86, 0.8107, 0.0013], ["La", 0.7832, 0.3616, 0.7396], ["O", 0.5923, 0.1175, 0.507], ["Hf", 0.1927, 0.195, 0.4095], ["Hf", 0.5612, 0.5867, 0.9561], ["O", 0.5372, 0.7443, 0.0747], ["Hf", 0.2255, 0.4714, 0.5169], ["O", 0.8794, 0.3141, 0.9261], ["N", 0.2559, 0.841, 0.7544], ["Hf", 0.2412, 0.9636, 0.8833], ["O", 0.1816, 0.2929, 0.2561], ["O", 0.2767, 0.1239, 0.8262], ["O", 0.4302, 0.9445, 0.2114], ["O", 0.4604, 0.5229, 0.1106], ["La", 0.6954, 0.8872, 0.0897], ["La", 0.7388, 0.842, 0.4172], ["O", 0.7095, 0.9836, 0.2699], ["O", 0.1625, 0.3697, 0.824], ["N", 0.3461, 0.8003, 0.5142], ["O", 0.2977, 0.3316, 0.6144], ["O", 0.575, 0.265, 0.2255], ["La", 0.6855, 0.3099, 0.4358], ["O", 0.9972, 0.1742, 0.7421], ["La", 0.227, 0.5955, 0.1917], ["Hf", 0.1983, 0.7553, 0.6106], ["O", 0.8399, 0.0005, 0.5114], ["N", 0.0997, 0.8528, 0.4962], ["O", 0.4924, 0.6164, 0.5942], ["O", 0.1658, 0.1308, 0.5809], ["N", 0.3213, 0.5103, 0.38], ["O", 0.0114, 0.6019, 0.251], ["O", 0.419, 0.9247, 0.9433], ["O", 0.0654, 0.9549, 0.8889], ["O", 0.1037, 0.3383, 0.4894], ["La", 0.266, 0.9167, 0.3616], ["O", 0.8078, 0.5807, 0.6955], ["Hf", 0.5766, 0.6244, 0.223], ["Hf", 0.3851, 0.8313, 0.0909], ["O", 0.6869, 0.5307, 0.0915], ["Hf", 0.0205, 0.7439, 0.3763], ["N", 0.3551, 0.1296, 0.4117], ["La", 0.1992, 0.615, 0.8604], ["O", 0.038, 0.6925, 0.7039], ["O", 0.8312, 0.9771, 0.7505], ["O", 0.2411, 0.7379, 0.0304], ["La", 0.3904, 0.13, 0.6122], ["O", 0.6952, 0.1773, 0.7875], ["O", 0.0173, 0.5662, 0.953], ["La", 0.4884, 0.7973, 0.7228], ["O", 0.847, 0.4604, 0.475], ["O", 0.3265, 0.2047, 0.0867], ["O", 0.792, 0.222, 0.5835], ["O", 0.675, 0.7991, 0.6224], ["O", 0.6216, 0.4588, 0.8587], ["O", 0.1037, 0.2253, 0.0002], ["Hf", 0.4176, 0.6625, 0.4375], ["O", 0.9333, 0.413, 0.1262], ["O", 0.9949, 0.4196, 0.6765], ["La", 0.4575, 0.4494, 0.7187], ["O", 0.2231, 0.9785, 0.0761], ["O", 0.986, 0.0609, 0.1143], ["La", 0.0116, 0.9919, 0.6333], ["O", 0.0909, 0.5873, 0.4759], ["O", 0.7267, 0.7246, 0.2168], ["La", 0.0477, 0.8652, 0.0901], ["O", 0.8308, 0.2633, 0.2871]]}, "structure_after_r2scan": {"lattice_angstrom": [[11.404, 0.209, 0.153], [0.209, 11.67, -0.152], [0.153, -0.152, 11.325]], "sites_fractional": [["Hf", 0.2755, 0.2855, 0.9417], ["O", 0.9253, 0.841, 0.2786], ["N", 0.1091, 0.0682, 0.3139], ["La", 0.5243, 0.0839, 0.2915], ["Hf", 0.1103, 0.2853, 0.686], ["La", 0.3853, 0.358, 0.2083], ["La", 0.7177, 0.3667, 0.1208], ["La", 0.8827, 0.6346, 0.1179], ["O", 0.1589, 0.7839, 0.2589], ["O", 0.6697, 0.4872, 0.298], ["O", 0.882, 0.696, 0.4849], ["La", 0.5344, 0.1136, 0.8942], ["O", 0.6909, 0.0637, 0.0085], ["O", 0.5384, 0.0189, 0.7066], ["O", 0.5804, 0.6914, 0.3945], ["La", 0.889, 0.0655, 0.3042], ["La", 0.6928, 0.5862, 0.5329], ["O", 0.4165, 0.6095, 0.8604], ["Hf", 0.9619, 0.5674, 0.6079], ["La", 0.8145, 0.7775, 0.7757], ["O", 0.6233, 0.4033, 0.5993], ["O", 0.2661, 0.5787, 0.6517], ["O", 0.2614, 0.4316, 0.0459], ["O", 0.3975, 0.6911, 0.2698], ["La", 0.9814, 0.4061, 0.33], ["Hf", 0.7085, 0.0769, 0.6315], ["O", 0.6381, 0.7364, 0.8703], ["O", 0.4317, 0.2928, 0.8632], ["La", 0.8837, 0.1035, 0.9128], ["Hf", 0.1524, 0.1344, 0.1445], ["Hf", 0.0076, 0.3891, 0.9763], ["O", 0.8663, 0.811, 0.9992], ["La", 0.7872, 0.3563, 0.7316], ["O", 0.5897, 0.1258, 0.4966], ["Hf", 0.1859, 0.1879, 0.4102], ["Hf", 0.5676, 0.596, 0.9489], ["O", 0.5199, 0.7381, 0.0758], ["Hf", 0.2302, 0.4654, 0.5219], ["O", 0.8583, 0.3217, 0.9328], ["N", 0.2536, 0.8389, 0.76], ["Hf", 0.2288, 0.9761, 0.8712], ["O", 0.1737, 0.2848, 0.2593], ["O", 0.2685, 0.1316, 0.8163], ["O", 0.4203, 0.9356, 0.2062], ["O", 0.4947, 0.5051, 0.1136], ["La", 0.682, 0.8753, 0.0754], ["La", 0.735, 0.8362, 0.411], ["O", 0.7024, 0.9804, 0.2667], ["O", 0.1568, 0.3717, 0.84], ["N", 0.3453, 0.7926, 0.5214], ["O", 0.2998, 0.3328, 0.6245], ["O", 0.5661, 0.2656, 0.2307], ["La", 0.6854, 0.3045, 0.4306], ["O", 0.9853, 0.1918, 0.7476], ["La", 0.2374, 0.6026, 0.193], ["Hf", 0.1946, 0.7533, 0.6187], ["O", 0.8317, 0.9929, 0.5022], ["N", 0.0974, 0.8508, 0.5064], ["O", 0.5009, 0.6161, 0.6053], ["O", 0.1609, 0.1348, 0.5837], ["N", 0.3383, 0.4935, 0.3886], ["O", 0.0302, 0.5965, 0.2605], ["O", 0.4193, 0.9265, 0.9296], ["O", 0.056, 0.9747, 0.8708], ["O", 0.1076, 0.3396, 0.4965], ["La", 0.2677, 0.9088, 0.3699], ["O", 0.8115, 0.587, 0.7021], ["Hf", 0.5821, 0.6248, 0.2214], ["Hf", 0.3744, 0.8413, 0.0709], ["O", 0.705, 0.5626, 0.0677], ["Hf", 0.0247, 0.7409, 0.3831], ["N", 0.3485, 0.1202, 0.4092], ["La", 0.1977, 0.6111, 0.8632], ["O", 0.0412, 0.6857, 0.7151], ["O", 0.8273, 0.9828, 0.743], ["O", 0.2375, 0.736, 0.0318], ["La", 0.3922, 0.1391, 0.6096], ["O", 0.6927, 0.1801, 0.7823], ["O", 0.0277, 0.561, 0.9689], ["La", 0.4854, 0.8003, 0.7215], ["O", 0.8638, 0.4568, 0.4923], ["O", 0.3231, 0.19, 0.083], ["O", 0.7956, 0.2128, 0.5731], ["O", 0.6747, 0.7988, 0.6189], ["O", 0.6235, 0.4631, 0.85], ["O", 0.0965, 0.2424, 0.0178], ["Hf", 0.4187, 0.651, 0.45], ["O", 0.921, 0.4272, 0.13], ["O", 0.9991, 0.4244, 0.6935], ["La", 0.4608, 0.4505, 0.7226], ["O", 0.2176, 0.9766, 0.0604], ["O", 0.9838, 0.0608, 0.11], ["La", 0.0043, 0.0057, 0.6258], ["O", 0.1013, 0.5903, 0.4848], ["O", 0.7169, 0.7361, 0.2169], ["La", 0.0459, 0.8687, 0.0909], ["O", 0.8369, 0.2633, 0.2871]]}, "run_times": ["r²SCAN and HSE06 on the channel's crystal in our DFT code (8 atoms): 8 s on 16 vCPUs (Intel Xeon).", "melt, quench and vibrations of the glass with PET-MAD, 6 runs (97 atoms): 1,845 to 2,354 s each on 4 vCPUs (AMD EPYC).", "r²SCAN relaxation of the glass in our DFT code, 6 runs (97 atoms): 405 to 953 s each on 16 vCPUs (AMD EPYC, Intel Xeon).", "levels of the glass in our DFT code, once with HSE06 and twice with dielectric-dependent PBE0, 6 runs (97 atoms): 450 to 757 s each on 16 vCPUs (AMD EPYC, Intel Xeon).", "melt and quench of the insulator on the channel with PET-MAD, 10 runs (271 atoms): 576 to 1,571 s each on 16 vCPUs (AMD EPYC, Intel Xeon).", "r²SCAN relaxation of the stack in our DFT code, 10 runs (367 atoms): 285 to 672 s each on 16 vCPUs (AMD EPYC, Intel Xeon)."]}